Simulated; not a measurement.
{"formula": "K2LiCrH6", "space_group": "P-3m1", "property": "band gap", "method": {"name": "HSE06, without phonons or spin–orbit coupling", "program": "dft", "known_error": "In our tests on 44 magnetic insulators of 3d metals, HSE06 missed the measured gap, mostly an edge of absorption, by 0.7 eV on average, and was usually too wide."}, "notes": ["Whether the gap is direct is judged in the zone of the magnetic cell, which is twice as large as the crystal's primitive cell and folds its bands.", "HSE06 can open a false gap in a magnetic chalcogenide, pnictide or intermetallic compound of V, Cr, Fe, Co or Ni that is really a metal, or make a real gap far too wide: in one of our tests three times the measured one.", "Excitations within a partly filled d shell can absorb light far below this gap.", "The remaining notes are on the crystal's structure and ground state.", "r²SCAN can choose the wrong magnetic order, or give one to a crystal that really has none."], "values": {"band_gap_eV": 4.76, "gap_type": "direct", "least_direct_gap_eV": 4.76}, "structure": {"cell": {"a": 5.71, "c": 4.943}, "sites": [["K", "2d", "1/3", "2/3", 0.2673], ["Li", "1a", 0, 0, 0], ["Cr", "1b", 0, 0, 0.5], ["H", "6i", 0.1392, 0.8608, 0.7153]], "relaxed_in": "r²SCAN", "starting_structure": "a calculated one, made by putting other elements into a structure from the Materials Project or the Crystallography Open Database and relaxing it with the learned potential PET-OMat"}, "ground_state": {"method": "r²SCAN", "program": "dft", "energy_above_hull_meV_per_atom": 0, "band_gap_eV": 3.37, "magnetic_order": "antiferromagnetic"}, "run_times": {"this_property": ["HSE06 single point with band energies (20 atoms, 24 k-points, bands at 4 k-points, spin-polarised): 31 s on 16 vCPUs (Intel Xeon)."]}}